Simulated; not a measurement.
{"formula": "Ba3YU2O9", "space_group": "Cm", "property": "band gap", "method": {"name": "HSE06, without phonons or spin–orbit coupling", "program": "dft", "known_error": "We have no test on such magnets, and in our tests on four magnetic dioxides of actinides HSE06 missed the measured gap by 0.3 eV on average."}, "notes": ["Whether the gap is direct is judged in the zone of the magnetic cell, which is twice as large as the crystal's primitive cell and folds its bands.", "Spin–orbit coupling, which is left out, splits a partly filled f shell, and may change this gap markedly.", "The remaining notes are on the crystal's structure and ground state.", "The ground state's moments on uranium are the spins alone, without the orbital moments that spin–orbit coupling brings. The real moments on uranium, and their order, may be quite different, or they may vanish.", "r²SCAN+U can choose the wrong magnetic order, or give one to a crystal that really has none.", "With a U, an order of the f orbitals can distort a crystal far more than it really does."], "values": {"band_gap_eV": 2.21, "gap_type": "direct", "least_direct_gap_eV": 2.21, "band_gap_with_spin_orbit_eV": null, "sizes_of_the_largest_moments_within_atomic_spheres_μB": {"U": 1.57}}, "structure": {"cell": {"a": 10.785, "b": 6.196, "c": 7.629, "beta": 90.73}, "sites": [["Ba", "2a", 0, 0, 0], ["Ba", "2a", 0.3265, 0, 0.3496], ["Ba", "2a", 0.6549, 0, 0.6667], ["Y", "2a", 0.0031, 0, 0.5055], ["U", "2a", 0.3313, 0, 0.8377], ["U", "2a", 0.6631, 0, 0.1733], ["O", "2a", 0.1877, 0, 0.6442], ["O", "2a", 0.476, 0, 0.0537], ["O", "2a", 0.8456, 0, 0.3039], ["O", "4b", 0.1018, 0.2575, 0.346], ["O", "4b", 0.2172, 0.2557, 0.9875], ["O", "4b", 0.4381, 0.2473, 0.6898]], "relaxed_in": "r²SCAN+U (U = 1 eV on uranium)", "starting_structure": "a calculated one from the Alexandria database"}, "ground_state": {"method": "r²SCAN+U", "program": "dft", "energy_above_hull_meV_per_atom": 29, "band_gap_eV": 1.28, "band_gap_with_spin_orbit_eV": 0.97, "magnetic_order": "antiferromagnetic"}, "notes_on_the_results": {"notes": ["HSE06 with spin–orbit coupling isn't set up here for magnets. The change that the coupling makes in r²SCAN+U would leave a gap of 1.89 eV, but what it does to this partly filled shell there needn't hold in HSE06.", "The remaining notes are on the crystal's structure and ground state.", "The crystal's relaxation began in space group P-3m1 with 15 atoms in the primitive cell, and didn't keep that symmetry."]}, "run_times": {"this_property": ["HSE06 single point with band energies (30 atoms, 18 k-points, bands at 7 k-points, spin-polarised): 29 min on 16 vCPUs (Intel Xeon).", "HSE06 single point with band energies (30 atoms, 18 k-points, bands at 7 k-points, spin-polarised): 17 min on 32 vCPUs (Intel Xeon).", "PBEsol+U single point, 2 runs (30 atoms, 8 k-points, spin-polarised): 35 s to 2.4 min each on 4 vCPUs (Intel Xeon).", "PBEsol+U search for the lowest filling of the orbitals (30 atoms, 8 k-points, spin-polarised, light settings): 4.4 min on 4 vCPUs (Intel Xeon).", "Together these used 18 vCPU-hours."]}}